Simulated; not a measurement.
{"formula": "Ba2Cu2AlF11", "space_group": "P3_2", "property": "Bader charges", "method": {"name": "r²SCAN+U (U = 3 eV on Cu), with Bader's analysis of the density", "program": "our DFT code", "known_error": "In our tests on over 100 crystals, our DFT code's and VASP's mean charges of an element differed by 0.01 e in the median, and by about 0.3 e at most, in perchlorates, where our DFT code's match a calculation with all the electrons."}, "notes": ["Sites are numbered by element in the order of the structure's list, and are given only where an element's atoms differ by 0.05 e or more.", "A Bader charge is not an oxidation state: in a salt it's usually smaller, and in an alloy it also counts how the atoms share the space.", "Our own script averages the atoms' charges, and gives any maximum of the density on a bond between two like atoms of a non-metal or metalloid to those atoms.", "The remaining notes are on the crystal's structure and ground state.", "In our tests on five chlorides and bromides, the gap in r²SCAN with a U was up to 1.5 eV too narrow. We have tested no fluoride, whose gap may be several eV too narrow.", "r²SCAN+U can choose the wrong magnetic order, or give one to a crystal that really has none."], "values": {"mean_charges_e": {"Ba": 1.77, "Cu": 1.42, "Al": 2.63, "F": -0.82}, "charges_of_unlike_sites_e": {"F1": -0.87, "F2": -0.88, "F3": -0.78, "F4": -0.74, "F5": -0.88, "F6": -0.87, "F7": -0.82, "F8": -0.78, "F9": -0.75, "F10": -0.88, "F11": -0.78}, "mean_basin_volumes_Å3": {"Ba": 23.5, "Cu": 9.5, "Al": 3.0, "F": 13.4}}, "structure": {"cell": {"a": 7.302, "c": 14.069}, "sites": [["Ba", "3a", 0.0101, 0.1705, 0], ["Ba", "3a", 0.5241, 0.2049, 0.8016], ["Cu", "3a", 0.1031, 0.4614, 0.7472], ["Cu", "3a", 0.3289, 0.313, 0.5789], ["Al", "3a", 0.1631, 0.5047, 0.2645], ["F", "3a", 0.0016, 0.2472, 0.3175], ["F", "3a", 0.0422, 0.4003, 0.1533], ["F", "3a", 0.044, 0.1753, 0.5409], ["F", "3a", 0.0729, 0.7397, 0.044], ["F", "3a", 0.0769, 0.6222, 0.5843], ["F", "3a", 0.2234, 0.5475, 0.8933], ["F", "3a", 0.2591, 0.5949, 0.386], ["F", "3a", 0.3026, 0.1141, 0.1165], ["F", "3a", 0.4226, 0.3464, 0.4458], ["F", "3a", 0.4295, 0.3875, 0.9571], ["F", "3a", 0.5787, 0.19, 0.2867]], "relaxed_in": "r²SCAN+U (U = 3 eV on Cu)", "starting_structure": "a calculated one from the Materials Project"}, "ground_state": {"method": "r²SCAN+U", "program": "our DFT code", "energy_above_hull_meV_per_atom": 0, "magnetic_order": "ferrimagnetic"}, "notes_on_the_results": {"notes": ["The remaining notes are on the crystal's structure and ground state.", "Its opposed Cu moments are equal, as in an antiferromagnet, and it counts as ferrimagnetic only because no symmetry relates their sites."]}, "run_times": {"this_property": ["Our DFT code, r²SCAN+U single point with Bader charges (48 atoms, 72 k-points, spin-polarised): 5.2 min on 16 vCPUs (AMD EPYC)."]}}